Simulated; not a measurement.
{"formula": "RuOCl2", "space_group": "Immm", "property": "electric field gradients and quadrupole couplings", "method": {"name": "r²SCAN+rVV10", "program": "dft", "known_error": "In our tests on 74 crystals, none a known magnet or with a U, 83 quadrupole couplings lay typically 10% from the measured ones, but small ones can be far off, and in four salts with nearly degenerate d orbitals Fe's Mössbauer splittings were mostly 1.6 to 3 times too large."}, "notes": ["The gradients are for atoms at rest. Vzz is the tensor's principal value of largest size. A coupling is the size of eQVzz/h, for the isotope's tabulated quadrupole moment Q (Stone, IAEA, INDC(NDS)-0833, 2021).", "The gradients are those of the magnetic state, whose order, uneven filling of the orbitals or slight distortion can give a site a gradient or an asymmetry that the structure's symmetry forbids. Where it makes a site's atoms differ, the largest is given. An NQR line leaves out the hyperfine field of that order, which would split it.", "The remaining notes are on the crystal's structure and ground state.", "Without a U, the gap in r²SCAN+rVV10 of a compound with moments on an open d shell can be several times too narrow.", "r²SCAN+rVV10 can choose the wrong magnetic order, or give one to a crystal that really has none."], "caution": "The crystal's structure or ground state is in some doubt; see the notes after the results.", "values": {"sites": {"Ru": {"Vzz_1e21_V_per_m2": -9.0, "asymmetry": 0.18, "isotope": "101Ru", "quadrupole_coupling_size_MHz": 100, "highest_NQR_line_MHz": 29.8}, "O": {"Vzz_1e21_V_per_m2": 3.01, "asymmetry": 0.04, "isotope": "17O", "quadrupole_coupling_size_MHz": 1.86, "highest_NQR_line_MHz": 0.559}, "Cl": {"Vzz_1e21_V_per_m2": -20.0, "asymmetry": 0.36, "Vzz_axis": "along b", "isotope": "35Cl", "quadrupole_coupling_size_MHz": 39.5, "highest_NQR_line_MHz": 20.2}}}, "structure": {"cell": {"a": 3.533, "b": 3.662, "c": 11.233}, "sites": [["Ru", "2a", 0, 0, 0], ["O", "2d", 0.5, 0, 0.5], ["Cl", "4j", 0.5, 0, 0.1432]], "relaxed_in": "r²SCAN+rVV10", "starting_structure": "a calculated one from the Materials Project"}, "ground_state": {"method": "r²SCAN+rVV10", "program": "dft", "energy_above_hull_meV_per_atom": 0, "magnetic_order": "antiferromagnetic"}, "notes_on_the_results": {"notes": ["By Löwdin's projections, Cl's p orbital along the axis of Vzz holds 1.96 electrons, and the two across it 1.66 each on average. These counts move charge from anions to cations, so they compare only between sites with like neighbours, and to about 0.03 electron. In our tests such counts followed large changes of a gradient, but not always those of about 10%.", "The remaining notes are on the crystal's structure and ground state.", "The ground state leaves out spin–orbit coupling, which is strong on Ru, and can change or remove the moments, and with them the order and any gap."]}, "run_times": {"this_property": ["r²SCAN+rVV10 single point with electric field gradients (8 atoms, 288 k-points, spin-polarised): 13 s on 16 vCPUs (AMD EPYC).", "r²SCAN+rVV10 single point (8 atoms, 288 k-points, spin-polarised): 12 s on 16 vCPUs (AMD EPYC).", "Together these used 6.7 vCPU-minutes."]}}